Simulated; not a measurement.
{"property": "migration barrier of a dopant or an impurity", "host": "Si", "host_structure": "diamond-cubic", "guest": "Co", "defect": "interstitial Co", "charge": 0, "unpaired_electrons": 1, "choice_of_charge": "A rough first look in r²SCAN tried the charges +2, +1 and 0, and set aside +2, for which it had no lowest form that held its carriers. This one was taken as the lowest of the rest over part of the gap. It needn't be the stable one at a given Fermi level.", "definition": "The highest point of the lowest path that was found on which the guest can travel without end in at least one direction, counted from the defect's lowest form (a form is a relaxed local minimum), at a fixed charge and spin. As for diffusion in equilibrium, the path needn't pass through that form, though a guest that starts there has to get out of it first. The guest may take a host atom's site while that atom stays beside it (within 3.3 Å for the lowest form, unless the path has a lower one, and about 4.7 Å on the way, or 0.3 Å more in the larger cell). It leaves out the energy to form the defect, and any trapping at others.", "method": "Plane-wave PAW DFT in our DFT code, on the host's r²SCAN lattice, with the supercell fixed and all atoms free. Forms were relaxed from many starts and joined by climbing-image elastic bands, in r²SCAN at 420 eV, in 64 sites with 2×2×2 k-points. The search then went on from its low forms and hops in 216 sites with one mean-value k-point. In all it took 82 relaxations and 33 bands in r²SCAN. r²SCAN's barrier is from single points on the deciding structures, at 520 eV with 2×2×2 k-points. HSE06's adds to each of those the change from r²SCAN to HSE06 in the 64-site cell, where both relaxed the forms and the bands. HSE06 had no search of its own. The number of unpaired electrons was held, and a path on which it changes could be lower. There is no zero-point, thermal, spin–orbit or added dispersion term.", "known_errors": "Against measured barriers of interstitials, r²SCAN missed 13 in covalent semiconductors, mostly silicon, by 0.11 eV on average (at worst 0.75 too low); 5 of H, Li and He in TiO₂, SnO₂ and In₂O₃ by 0.42 eV on average (at worst 1.15 too low); and 10 loosely measured ones, most in nitrides, by 0.43 eV on average (at worst 1.15 too low). HSE06 did about as well. None was of a halogen or in HfO₂, ZrO₂ or Al₂O₃, and a measured barrier can include trapping or be along a harder direction. The search can miss a lower form or path. A second one, with other random starts and twice the effort, moved 3 of 97 barriers by over 0.1 eV. VASP, on the same structures, came within 0.02 eV of 18 r²SCAN barriers of closed-shell defects in hosts with a gap, on average, and 0.11 at worst.", "migration_barrier_eV": {"r2SCAN": 0.25, "HSE06": 0.19}, "r2SCAN_barrier_is_for_travel": "in all three dimensions", "directions": {"about": "These are r²SCAN's as relaxed, and those by extent count from form A. Directions and planes are in the conventional cell, and stand for their equivalents, which together may span more dimensions than one path does. All but the lowest had a lighter search, and so are upper bounds.", "r2SCAN_barriers_by_extent_of_travel_eV": {"in all three dimensions": 0.25}}, "path": {"about": "Structures and energies here are r²SCAN's as relaxed, before the final single points, and energies count from form A. A letter stands for all of a form's copies by symmetry, and a hop may be taken either way. Up to five of the lowest forms are listed, with those on the path. Other atoms than those named may lie well off their sites.", "forms": {"A": {"r2SCAN_energy_eV": 0.0, "is": "Co between the sites. Nearest to the guest are 10 Si at 2.36 to 2.78 Å."}, "B": {"r2SCAN_energy_eV": 0.1, "is": "Co between the sites. Nearest to the guest are 6 Si at 2.32 to 2.33 Å."}}, "hops": [{"hop": 1, "between": ["B", "A"], "largest_moves": "Co by 1.2 Å", "r2SCAN_energies_along_it_eV": [0.09, 0.12, 0.25, 0.01, 0.0], "is_the_highest": true, "its_moments_or_occupations_change_on_the_way": true}], "a_sequence_of_hops_that_repeats": [1, 1], "at_the_highest_saddle": "Nearest to the guest are 6 Si at 2.26 to 2.48 Å."}, "r2SCAN_as_relaxed_by_sites_in_the_supercell_eV": {"64": 0.25, "216": 0.25, "64, for the larger cell's form and saddle": 0.25}, "structures": {"about": "The cells are the host's r²SCAN ones. The atoms are those within 4.5 Å of the guest, in Å from it, as r²SCAN relaxed them. The saddle needn't lie beside the lowest form.", "space_group": "Fd-3m (227)", "conventional_cell_ang": [[5.444, 0.0, 0.0], [0.0, 5.444, 0.0], [0.0, 0.0, 5.444]], "supercell_ang": [[0.0, -16.332, 0.0], [-16.332, 0.0, 0.0], [0.0, 0.0, -16.332]], "lowest_form": ["Co 0.00 0.00 0.00", "Si 1.34 1.34 1.41", "Si -1.45 1.31 -1.37", "Si 1.32 -1.45 -1.38", "Si -1.43 -1.43 1.38", "Si 2.64 -0.06 0.01", "Si -0.06 2.64 0.01", "Si -0.06 -0.06 -2.71", "Si -0.06 -0.05 2.73", "Si -0.06 -2.77 0.00", "Si -2.78 -0.06 0.00", "Si 4.00 1.30 -1.35", "Si 1.30 4.01 -1.35", "Si 1.30 1.31 -4.06", "Si 4.01 -1.42 1.36", "Si -1.43 4.01 1.37"], "highest_saddle": ["Co 0.00 0.00 0.00", "Si 0.96 1.81 -0.95", "Si -1.87 -1.02 -0.93", "Si 0.93 -1.01 1.88", "Si -0.45 0.38 -2.29", "Si 2.29 0.36 0.45", "Si -0.47 -2.39 0.49", "Si -1.80 1.69 1.81", "Si -0.44 3.09 0.45", "Si -3.20 0.35 0.46", "Si -0.45 0.35 3.22", "Si 0.92 -0.99 -3.63", "Si 3.64 -1.00 -0.91", "Si 0.91 -3.71 -0.89", "Si 2.27 -2.35 -2.26", "Si 3.61 1.73 1.83", "Si -1.82 1.73 -3.62"]}, "warnings_in_any_run_including_those_set_aside": {"cutoff_below_recommended": "The cutoff of 420 eV is below the recommended 500 eV.", "changed_orbitals": "An atom's p, d or f electrons moved to other orbitals or atoms between two SCF runs.", "lost_moment": "An atom or the cell lost its initial magnetic moment.", "changed_spin": "The magnetic moment of an atom or the cell changed by 0.5 Bohr magnetons between two SCF runs.", "neb_electronic_states": "The barrier may be based on energies from two different electronic states.", "neb_end_point": "The last end point has a residual force of 0.0636 eV/Å, so the barrier from this end point is underestimated."}, "run_times": ["a first look at one charge, with several r²SCAN relaxations side by side, in our DFT code (65 atoms): 781 s on 16 vCPUs (AMD EPYC).", "a stretch of the search, which is many r²SCAN relaxations and elastic bands, in our DFT code, 5 runs (65 to 217 atoms): 3,837 to 8,163 s each on 16 vCPUs (AMD EPYC).", "r²SCAN single point, in our DFT code, 2 runs (65 atoms): 32 to 50 s each on 16 vCPUs (AMD EPYC).", "a stretch of the search, which is many r²SCAN relaxations and elastic bands, in our DFT code (217 atoms): 2,538 s on 32 vCPUs (AMD EPYC).", "r²SCAN single point, at the higher cutoff and on the finer mesh, in our DFT code, 3 runs (217 atoms): 370 to 549 s each on 16 vCPUs (AMD EPYC).", "relaxations in r²SCAN and then in HSE06, in our DFT code, 2 runs (65 atoms): 377 to 531 s each on 16 vCPUs (AMD EPYC).", "elastic bands in r²SCAN and then in HSE06, with their ends' relaxations, in our DFT code (65 atoms): 1,262 s on 16 vCPUs (AMD EPYC).", "elastic bands in r²SCAN and then in HSE06, with their ends' relaxations, in our DFT code (65 atoms): 1,496 s on 32 vCPUs (AMD EPYC).", "HSE06 single point, in our DFT code (65 atoms): 374 s on 16 vCPUs (AMD EPYC)."]}